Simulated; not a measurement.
{"formula": "LaFeSi2", "space_group": "P-1", "property": "electric field gradients and quadrupole couplings", "method": {"name": "r²SCAN", "program": "dft", "known_error": "In our tests on 74 crystals, none a known magnet or with a U, 83 quadrupole couplings lay typically 10% from the measured ones, but small ones can be far off, and in four salts with nearly degenerate d orbitals Fe's Mössbauer splittings were mostly 1.6 to 3 times too large."}, "notes": ["The gradients are for atoms at rest. Vzz is the tensor's principal value of largest size. A coupling is the size of eQVzz/h, for the isotope's tabulated quadrupole moment Q (Stone, IAEA, INDC(NDS)-0833, 2021). A site's number counts its element's sites in the structure's order.", "The gradients are those of the magnetic state, whose order, uneven filling of the orbitals or slight distortion can give a site a gradient or an asymmetry that the structure's symmetry forbids. Where it makes a site's atoms differ, the largest is given. An NQR line leaves out the hyperfine field of that order, which would split it.", "The remaining notes are on the crystal's structure and ground state.", "r²SCAN puts the magnetic metals Cr, Fe and Co too low in energy beside many of their compounds, so one that has been made can seem unstable, most of all where that element is among its competing phases.", "r²SCAN can give a metal moments that are too large, or that the real one lacks, and can choose the wrong order."], "caution": "Some of these results are doubtful; see the notes after them.", "structure": {"cell": {"a": 4.078, "b": 4.456, "c": 8.38, "alpha": 76.45, "beta": 90, "gamma": 89.89}, "sites": [["La", "2i", 0.2494, 0.3975, 0.2049], ["Fe", "2i", 0.2565, 0.1171, 0.6126], ["Si", "2i", 0.247, 0.6749, 0.5058], ["Si", "2i", 0.251, 0.0414, 0.9084]], "relaxed_in": "r²SCAN", "starting_structure": "a guess, made by putting other elements into a known structure and scaling its cell"}, "values": {"sites": {"La": {"Vzz_1e21_V_per_m2": 2.31, "asymmetry": 0.86, "Vzz_axis": "at 62° to its shortest bond (to Si)", "isotope": "139La", "quadrupole_coupling_size_MHz": 11.5, "highest_NQR_line_MHz": 2.27}, "Fe": {"Vzz_1e21_V_per_m2": -2.82, "asymmetry": 0.95}, "Si1": {"Vzz_1e21_V_per_m2": 1.1, "asymmetry": 0.28}, "Si2": {"Vzz_1e21_V_per_m2": 3.08, "asymmetry": 0.84}}}, "ground_state": {"method": "r²SCAN", "program": "dft", "energy_above_hull_meV_per_atom": 14, "magnetic_order": "antiferromagnetic"}, "notes_on_the_results": {"notes": ["At Fe, Si1 and Si2, a coarser mesh of k-points may change the gradient by up to a quarter, or by 0.04 × 10²¹ V/m² where it is small.", "Where the asymmetry is near 1, Vzz's sign and axis say little.", "The remaining notes are on the crystal's structure and ground state.", "The crystal's structure is within 0.1 Å of space group P2_1/m.", "The crystal's relaxation began in space group Cmcm with 8 atoms in the primitive cell, and didn't keep that symmetry.", "Another structure of this formula, one from the Materials Project in space group Cmcm, lies 11 meV per atom below the crystal.", "Against the structure on which the magnetic orders were first compared, the lowest one's relaxation strains the crystal by up to 3.2% and shifts atoms by up to 0.35 Å."]}, "run_times": {"this_property": ["r²SCAN single point with electric field gradients, 2 runs (16 atoms, spin-polarised): 74 s (320 k-points) and 3.8 min (726 k-points) on 16 vCPUs (AMD EPYC)."]}}